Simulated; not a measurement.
{"formula": "SrPd3Al2", "space_group": "P6/mmm", "property": "optical response and colour of a metal", "method": {"name": "r²SCAN", "program": "dft", "known_error": "In our tests on 21 metals, its reflectance near 633 nm missed the measured one by 4 percentage points in the median, but by 19 to 28 in copper, TiN and AuAl₂, and in an earlier test by 38 in VN."}, "notes": ["The spectrum is that of independent particles, without local fields or spin–orbit coupling. The free electrons' damping isn't calculated, but taken as 0.1 eV. The transitions between bands are smeared by 0.1 eV, and their lifetimes, which would smooth peaks and dips, are left out.", "A reflectance is a flat surface's at normal incidence, and the colour is that of its mirror reflection in daylight. They and ε are means over polarisations. The film is free-standing and has that mean ε, and the sunlight is AM1.5G. The sphere is far smaller than the wavelength, and a value for a range is a mean over photon energy.", "The lowest plasmon is taken as the first energy at which ε₁ rises through zero with an ε₂ under 2, or under 5 if that zero is sharp. The strongest peak of energy loss can lie far higher. Over 8 eV ε₁ often grazes zero, so the plasmon can be many eV wide, and another zero could have counted. Its energy hasn't been tested against measurement."], "structure": {"cell": {"a": 5.712, "c": 3.919}, "sites": [["Sr", "1a", 0, 0, 0], ["Pd", "3g", 0.5, 0, 0.5], ["Al", "2c", "1/3", "2/3", 0]], "relaxed_in": "r²SCAN", "starting_structure": "a calculated one from the Open Quantum Materials Database"}, "values": {"unscreened_plasma_energy_of_free_electrons_eV": 5.04, "least_unscreened_plasma_energy_over_polarisations_eV": 2.46, "polarisation_of_plasmon_and_onset": "along c", "lowest_plasmon_eV": 11.92, "interband_onset_eV": null, "reflectance_percent": {"450 nm": 54, "550 nm": 70, "633 nm": 74, "650 nm": 74}, "permittivity_at_633_nm": {"ε1": -15, "ε2": 12}, "interband_ε2": {"0.5 eV": 47, "0.75 eV": 36, "1 eV": 37, "1.25 eV": 34, "1.5 eV": 19, "2 eV": 10, "3 eV": 4.3, "5 eV": 5.3}, "plasmonic_quality_−ε1/ε2_at_633_nm": 1.3, "colour_CIELAB": {"L*": 87, "a*": -1, "b*": 12, "C*": 12}, "sunlight_absorbed_by_an_opaque_piece_percent": 33, "daylight_through_a_10_nm_film_percent": 41, "width_of_hyperbolic_range_eV": 0.0, "absorption_of_a_small_sphere_in_water_um2_per_um3": {"400 to 700 nm": 27, "700 to 1350 nm": 4.1}, "mean_interband_ε2_from_800_to_2500_nm": 34}, "ground_state": {"method": "r²SCAN", "program": "dft", "energy_above_hull_meV_per_atom": 0, "magnetic_order": "none"}, "notes_on_the_results": {"notes": ["The free electrons' plasma energy is 5.04 eV (2.5 across c and 8.0 along c). The plasmon is given for light polarised along c, where the crystal conducts best. That polarisation's ε₁ first rises through zero at 3.93 eV, but with an ε₂ of 3.7 that is too damped to count as a plasmon. With such a loss a zero counts only if its width is under a fifth of its energy, and this one's width is 2.80 eV. The lowest zero that is sharp, or has little loss, is the plasmon at 11.92 eV.", "Up to 8 eV, the mean ε₂ of the transitions between bands has a local peak of 6.9 at 4.2 eV. For light polarised along c, the ε₂ of the transitions between bands is already over 1 at 0.3 eV, the lowest energy that is looked at, so no onset is given. A clear window, in which it stays under 1 just above the plasmon, is looked for only where the plasmon lies under 5 eV.", "At 633 nm, by axis, ε is −10 + 15i across c and −25 + 5.4i along c. Depending on the polarisation, it reflects 66% across c and 92% along c, a contrast of 27 points by the unrounded values.", "Between 0.5 and 5 eV, a small sphere of it in water absorbs with its most prominent peak at 3.18 eV, where its cross-section for each volume is 89 μm² per μm³ and ε is −3.8 + 1.8i for the polarisation that absorbs most. The sphere's plasmon needs ε₁ near −3.5 and a small ε₂.", "From 6.01 eV to 7.34 eV, ε₁ is negative for one polarisation and positive for another, and that is the widest of several such stretches. But to count as hyperbolic it has to be larger in size than ε₂ in both, and no such range is 0.05 eV wide. Within that stretch it comes nearest at 6.52 eV, where ε is 0.82 + 3.8i across c and −1.0 + 3.3i along c."]}, "run_times": {"this_property": ["r²SCAN single point with independent-particle optics (6 atoms, 704 k-points, 53 empty bands, k·p interpolation between the k-points): 13 min on 4 vCPUs (AMD EPYC)."]}}